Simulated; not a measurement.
{"formula": "CaPt3O6", "space_group": "Cmmm", "property": "point defect", "of": {"defect": "Pt vacancy", "site": ["Pt", "2b", 0.5, 0, 0]}, "method": {"name": "HSE06 supercell at one k-point, with the atoms held where r²SCAN left them after a search in PBEsol, and corrected for its size", "program": "VASP 6.6.1, with our DFT code for the band gap and the permittivities, and pydefect 0.10.1 for the correction"}, "caution": "Some of these results are doubtful; see the notes after them.", "values": {"host_band_gap_eV": 1.11, "stable_charges": null, "transition_levels": [{"charges": "0/-1", "above_valence_band_eV": null, "below_conduction_band_eV": null}, {"charges": "-1/-2", "above_valence_band_eV": null, "below_conduction_band_eV": null}]}, "structure": {"cell": {"a": 7.228, "b": 10.181, "c": 3.228}, "sites": [["Ca", "2a", 0, 0, 0], ["Pt", "2b", 0.5, 0, 0], ["Pt", "4f", 0.25, 0.25, 0.5], ["O", "4j", 0, 0.1625, 0.5], ["O", "8p", 0.2059, 0.3699, 0]], "relaxed_in": "r²SCAN", "starting_structure": "a calculated one, made by putting other elements into a structure from the Materials Project or the Crystallography Open Database and relaxing it with the learned potential PET-OMat"}, "ground_state": {"method": "r²SCAN", "program": "our DFT code", "energy_above_hull_meV_per_atom": 0, "magnetic_order": "none"}, "notes_on_the_results": {"notes": ["Charges from +2 to −2 were calculated, in a supercell of 80 atoms whose images lie 9.7 Å apart. There, at one mean-value k-point, away from Γ, VASP relaxed twelve defect structures with PBEsol, and then, with r²SCAN, the best at each charge that the defect held. A relaxation stops, often at its first step in the second functional, once it is predicted to gain under 4 meV more in the first or 8 meV in the second, and that gain is counted. One that runs out of steps may have up to 50 meV left. The size correction (after Kumagai and Oba) uses a static permittivity of 11.8 to 18.0 by axis, from our DFT code's perturbation theory with r²SCAN. That functional gives this crystal a direct gap of only 0.31 eV, so the permittivity is a rough one, from a coarse k-mesh that avoids the points of high symmetry. Of two sites it is on the one that is lowest at a charge of 0, by 1.78 eV in PBEsol. Its other charges were started only there, and on another site its levels may differ.", "VASP then ran HSE06 on two of the defect's structures and on the perfect cell, with the atoms held. Those are the states that were stable in r²SCAN or might become so, and the hybrid hasn't tested any other charge. The valence-band top is the perfect cell's highest level, moved by r²SCAN's step from its k-point to the true top, and the gap of 1.1 eV is HSE06's by our DFT code. These values leave out spin–orbit coupling, which narrows the ground state's gap by 0.04 eV.", "As the Fermi level rises through the gap, the defect's charge seems to go from 0 to −1, then −2. (0/−1) isn't settled: at a charge of 0, a further hole may well be held like the one before it, but this method can't show by how much. (−1/−2) isn't settled: at a charge of −1, no state was found that holds its hole, but with a calculated band mass of 0.99 free-electron masses that would be bound too tightly for a hydrogen-like model. It isn't known whether the defect can turn positive.", "Counting from the valence-band top, the study from r²SCAN's energies, in the same gap, has (0/−1) not settled; (−1/−2) not settled. Not all of that study's levels are settled.", "At a charge of −2, its 4 nearest O (at first 1.99 Å away) move by under 0.05 Å on average.", "These further numbers aren't settled. By HSE06's own states, at −1 and −2, (−1/−2) lies 0.08 eV inside the valence band. The energy of so spread a hole depends on the cell. At its one k-point, the perfect crystal's highest filled level lies 0.61 eV below the valence-band top, and the hole gains up to 0.14 eV by exchange with itself.", "The study in r²SCAN has these doubts, which the hybrid hasn't tested. Two or more of the vacancy's holes can bond the anions around it in many ways, and the search began from few of those. In our tests on cations' vacancies a wider one lowered some states by over 1 eV, and changed the stable charges of 25 of 38, mostly by adding a positive one low in the gap. So at the charges that hold that many holes the energy may be too high, and a stable charge or a level may be missing or wrong.", "The remaining notes are on the crystal's structure and ground state.", "In r²SCAN, a gap as narrow as this crystal's is often half the real one, or less."], "on_the_method": {"known_error": "This sort of defect wasn't checked systematically, but donors' levels deeper than 0.1 eV were 0.3 eV from measured ones on average, and anion vacancies' 0.5 eV."}}, "run_times": {"this_property": ["Our DFT code, r²SCAN single point (10 atoms, 105 k-points): 3 s on 4 vCPUs (Intel Xeon 6975P-C).", "Our DFT code, HSE06 single point with band energies (10 atoms, 150 k-points, bands at 4 k-points): 66 s on 16 vCPUs (AMD EPYC).", "Our DFT code, r²SCAN single point with band energies (10 atoms, 150 k-points, bands at 4 k-points): 8 s on 4 vCPUs (AMD EPYC).", "Our DFT code, r²SCAN DFPT permittivity and Born charges with their ground state (10 atoms, 105 k-points): 1.8 min on 16 vCPUs (AMD EPYC).", "Our DFT code, r²SCAN DFPT Γ-point phonons with their ground state (10 atoms, 105 k-points): 8.4 min on 16 vCPUs (AMD EPYC).", "pydefect, finite-size charge corrections, 12 runs: 2 to 3 s each on 4 vCPUs, summing to 27 s.", "Its runs, timed or not, include those on the perfect crystal, and the semilocal search for the defect's structures."]}}